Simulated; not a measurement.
{"formula": "Ag5ZnGa8", "space_group": "I-4", "property": "plasma frequency and Fermi velocity", "method": {"name": "r²SCAN", "program": "The DFT code and BoltzTraP2 26.3.1", "known_error": "In our tests on 28 metals, its plasma frequencies missed the measured ones by 13% in the median and were mostly too high, most of all in the magnets Fe and FeSn, at 1.7 and 2.6 times the measured."}, "notes": ["BoltzTraP2 interpolated the bands from 2562 irreducible k-points. The sums over the Fermi surface are at 300 K, without spin–orbit coupling. The plasma frequency is Drude's, unscreened. All electrons are taken to have one mean free path λ, which isn't calculated. Correlations that make electrons heavier are left out."], "caution": "The crystal's structure or ground state is in some doubt; see the notes after the results.", "structure": {"cell": {"a": 8.68, "c": 6.75}, "sites": [["Ag", "2a", 0, 0, 0], ["Ag", "8g", 0.0883, 0.1546, 0.6483], ["Zn", "2c", 0, 0.5, 0.25], ["Ga", "8g", 0.1088, 0.3805, 0.9184], ["Ga", "8g", 0.1248, 0.2183, 0.2495]], "relaxed_in": "r²SCAN", "starting_structure": "a calculated one from the Alexandria database"}, "values": {"plasma_frequency_eV": 4.44, "rms_fermi_velocity_1e5_m_per_s": 6.38, "resistivity_times_mean_free_path_1e-16_ohm_m2": 17.1, "lowest_plasma_frequency_eV": 4.07, "highest_plasma_frequency_eV": 4.61, "resistivity_times_mean_free_path_along_best_axis_1e-16_ohm_m2": 16.0, "resistivity_times_mean_free_path_along_worst_axis_1e-16_ohm_m2": 20.0}, "ground_state": {"method": "r²SCAN", "program": "dft", "energy_above_hull_meV_per_atom": 108, "magnetic_order": "none"}, "notes_on_the_results": {"notes": ["The plasma frequency is 4.61 eV in the ab plane and 4.07 along c, with a root mean square of 4.44. On their own k-mesh, these sums have 0.34 states per eV and atom at the Fermi level.", "The resistivity times λ is 16.0 × 10⁻¹⁶ Ω m² in the ab plane and 20.0 along c, with a harmonic mean of 17.1.", "The remaining notes are on the crystal's structure and ground state.", "The crystal's relaxation moved far from the starting structure."]}, "run_times": {"this_property": ["r²SCAN single point with band energies, 11 runs (14 atoms, 192 k-points): from 15 s (bands at 52 k-points) to 2.9 min (bands at 910 k-points) on 16 vCPUs (Intel Xeon), summing to 16 min.", "BoltzTraP2, band interpolation and Boltzmann transport, 5 runs (14 atoms, 8 bands): from 5 s (52 irreducible k-points) to 49 s (2,562 irreducible k-points) on 4 vCPUs (AMD EPYC), summing to 82 s.", "Together these used 4.4 vCPU-hours."]}}